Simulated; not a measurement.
{"defect": "interstitial H", "place": "0.1 Å into the GaAs from interface 1, the (001) interface of GaAs under Al₀.₂₅Ga₀.₇₅As", "stack": "Al₀.₂₅Ga₀.₇₅As on GaAs(001)", "series": ["interstitial H in a stack of Al₀.₂₅Ga₀.₇₅As on GaAs(001), by its depth at interface 1, the (001) interface of GaAs under Al₀.₂₅Ga₀.₇₅As"], "model": "The clean cell has 192 atoms and is 11.3 × 11.3 Å in the plane. It repeats 18 Å of GaAs and 16 Å of Al₀.₂₅Ga₀.₇₅As, with no vacuum. The cell is a coherent (001) superlattice of 18 Å of GaAs and 16 Å of Al₀.₂₅Ga₀.₇₅As, with GaAs's r²SCAN lattice constant in the plane (a = 5.668 Å). An alloy is ordered, so that each site's four neighbours have their sublattice's mean composition, and its band edges differ somewhat from a random one's. The alloy's cation planes are in turn pure Ga and half Al, so its nearest Al lies 3.5 Å from interface 1 and 0.7 Å from interface 2. It was built from the ideal lattices, and r²SCAN relaxed its atoms and its period.", "method": "Plane-wave PAW DFT in our DFT code, with waves that fade out about a cutoff of 510 eV and end at 561, the one k-point (¼, ¼, ¼) and 0.01 eV of Gaussian smearing. The meta-GGA r²SCAN and the screened hybrid HSE06 each relaxed all the atoms, at a fixed lattice. The learned potential PET-MAD, which knows no charge, relaxed 74 starts near this site and proposed 30 forms. Rough neutral single points, and then the relaxed states' orbitals, suggested which charges could be stable with the Fermi level between about -0.2 and 1.5 eV on HSE06's scale below. No charge past ±4 was tried, nor past ±2 in a cell that differs from the clean one only by an O atom or an added H. r²SCAN relaxed the likeliest forms, and some that were built by rule, with the charge +1, 0 or −1. In each charge that it held, it also relaxed any new form among the lowest two that another learned potential found from those forms and 32 or more distortions. That search had two rounds, whose starts and forms are counted together, repeats included. The second had more and other distortions, and handed up to twice as many forms to r²SCAN. HSE06 relaxed the lowest of them and further starts, with the charge +1, 0 or −1. Each charge's lowest state was then solved again, in every functional, with a free spin and a search for lower electronic states. A charge counts only if it stays at the defect. Its periodic images are removed by this study's own solution of Komsa and Pasquarello's model, with a Gaussian charge and a fitted dipole between layers of calculated permittivity, lined up at the far atoms. As a check, HSE06 relaxed each state again in a cell of twice the area, without that search. A layer's band edges are calculated apart, in the same functional on a k-mesh, and lined up by the potential at its inner atoms. They are the bulk material's, and lack a thin layer's confinement, though a monolayer's are those of the lone sheet. A crystal's have r²SCAN's shift from spin–orbit coupling, which nothing else has, and a glass's lie in the tails of its bands. No energy has vibrations or temperature.", "known_errors": "Against 10 measured levels of dangling bonds at Si and SiC under SiO₂, HSE06 was 0.58 eV off on average (28% of the gap). That failed our check, as it did no better between like cases than predicting no change. On Si its +1/0 levels were on average 0.31 eV too low (28%), and its 0/−1 levels 0.13 eV too high (12%). On SiC those of a C adatom over a second-layer C, which may not be the measured centre, were 2.01 eV too high (62%). Against 46 measured levels of main-group defects in bulk crystals, placed in the middle of such stacks' channels, HSE06 gave a value for 43, and was 0.13 eV off on average (7% of the gap). That missed our marks, but beat predicting no change between like cases. Against 24 measured levels of transition metals placed likewise, HSE06 was 0.18 eV off on average (13% of the gap). That passed our check. Against 7 measured valence offsets of heterojunctions, HSE06 was 0.12 eV off on average (23% of their size). That missed our marks, but beat predicting no change between like cases. HSE06's isotropic hyperfine couplings were a median of 22% from 9 measured ones. That missed our marks, but beat predicting no change between like cases. A 4×4 k-mesh moved r²SCAN's formation energies of seven defects by up to 0.03 eV (about 1%) in a stack on Si that is 12 Å wide, and a Si vacancy's by 0.18 eV (about 5%) in one of 11 Å. The search for forms had one round unless the method says two, and it can miss a lower one, above all in a glass. After one round, a harder search put some charge over 0.1 eV lower in r²SCAN in 18 of 70 random defects, by 0.55 eV on average (19% of those formation energies) and up to 1.3. After two, a third round did so in 8 of 50 others, by 0.47 eV on average (23% of those formation energies) and up to 1.0. A state with fewer than two unpaired electrons had our DFT code's light search for lower electronic states, and its standard one lowered none of 180 such states. In 139 defects, VASP's r²SCAN levels on the same structures differed by 0.02 eV on average (0.8% of the first layer's HSE06 gap).", "conventions": "Edges, levels and orbitals count from each functional's own valence edge of GaAs, where that layer comes nearest to the defect. A formation energy has the Fermi level there, and exchanges atoms with H₂ molecules. Atoms keep their numbers in the clean stack. The near atoms' places count from the defect's centre, with z across the layers. Each is at its periodic image nearest that, so a bond may cross the cell's edge. An IAO charge is an atom's charge in our DFT code's intrinsic atomic orbitals. A distortion includes any shift of whole layers against each other, which so small a cell can exaggerate.", "band_edges_eV": {"HSE06": {"GaAs": {"valence": 0.0, "conduction": 1.25}, "Al₀.₂₅Ga₀.₇₅As": {"valence": -0.14, "conduction": 1.43}}, "HISS": {"GaAs": {"valence": 0.0, "conduction": 1.62}, "Al₀.₂₅Ga₀.₇₅As": {"valence": -0.15, "conduction": 1.8}}, "TASK": {"GaAs": {"valence": 0.0, "conduction": 1.56}, "Al₀.₂₅Ga₀.₇₅As": {"valence": -0.16, "conduction": 1.76}}, "r²SCAN": {"GaAs": {"valence": 0.0, "conduction": 0.85}, "Al₀.₂₅Ga₀.₇₅As": {"valence": -0.14, "conduction": 1.06}}, "G₀W₀ from HSE06, in the bulk crystal, on HSE06's scale, with no like correction to the defect's levels": {"known_error": "G₀W₀'s edges aren't shown to be better than the hybrids'. It has no vertex terms or vibrations, its gap of Si is 1.41 eV, or 26% over the 1.12 measured at room temperature, and a start from r²SCAN made seven crystals' gaps 6 to 15% narrower.", "GaAs": {"valence": -0.58, "conduction": 0.91}, "Al₀.₂₅Ga₀.₇₅As": {"valence": -0.73, "conduction": 1.12}}}, "lowest held charges as the Fermi level rises through the gap of GaAs": {"HSE06": ["+1", "−1"], "HISS": ["+1", "−1"], "TASK": ["+1", "−1"], "r²SCAN": ["+1", "−1"]}, "charge_transition_levels": [{"charges": "+1/0", "eV": {"HSE06": 1.22, "HISS": 1.41, "TASK": 1.19, "r²SCAN": 0.93}, "against GaAs": {"in the gap": ["HSE06", "HISS", "TASK"], "over the conduction edge": ["r²SCAN"]}, "in_HSE06": {"both_charges_can_be_the_lowest": false, "mass_weighted_distortion_angstrom_root_u": 2.8, "from the edges of GaAs, eV": {"over_valence": 1.22, "under_conduction": 0.03}, "from the edges of Al₀.₂₅Ga₀.₇₅As, eV": {"over_valence": 1.35, "under_conduction": 0.22}, "at the fixed atoms of charge +1": {"vertical_level_eV": 1.44, "relaxation_energy_eV": 0.22}, "at the fixed atoms of charge 0": {"vertical_level_eV": 0.87, "relaxation_energy_eV": 0.35}, "eV in a cell of twice the area": 1.27}}, {"charges": "+1/−1", "eV": {"HSE06": 0.8, "HISS": 1.02, "TASK": 0.77, "r²SCAN": 0.59}, "against GaAs": {"in the gap": ["HSE06", "HISS", "TASK", "r²SCAN"]}, "in_HSE06": {"both_charges_can_be_the_lowest": true, "mass_weighted_distortion_angstrom_root_u": 10.4, "note": "The two charges differ in their bonds, so the distortion and any relaxation energy include that rebonding, which may have a barrier.", "from the edges of GaAs, eV": {"over_valence": 0.8, "under_conduction": 0.45}, "from the edges of Al₀.₂₅Ga₀.₇₅As, eV": {"over_valence": 0.93, "under_conduction": 0.64}, "eV in a cell of twice the area": 0.8}}, {"charges": "0/−1", "eV": {"HSE06": 0.38, "HISS": 0.63, "TASK": 0.36, "r²SCAN": 0.24}, "against GaAs": {"in the gap": ["HSE06", "HISS", "TASK", "r²SCAN"]}, "in_HSE06": {"both_charges_can_be_the_lowest": false, "mass_weighted_distortion_angstrom_root_u": 9.9, "note": "The two charges differ in their bonds, so the distortion and any relaxation energy include that rebonding, which may have a barrier.", "from the edges of GaAs, eV": {"over_valence": 0.38, "under_conduction": 0.87}, "from the edges of Al₀.₂₅Ga₀.₇₅As, eV": {"over_valence": 0.52, "under_conduction": 1.06}, "eV in a cell of twice the area": 0.33}}], "U = E(q+1) + E(q−1) − 2E(q), in eV, by q": {"0": {"HSE06": -0.84, "HISS": -0.78, "TASK": -0.84, "r²SCAN": -0.69}}, "charge_states": [{"charge": "+1", "formation_energy_eV": {"HSE06": 0.82, "HISS": 0.65, "r²SCAN": 0.99}, "in_HSE06": {"net_spin_moment_mu_B": 0, "atoms": [{"atom": "H193", "bonds_angstrom": {"As97": 1.527, "Ga109": 1.883}, "bond_angles_degrees": [178.7], "iao_charge": -0.05}, {"atom": "As97", "bonds_angstrom": {"H193": 1.527, "Ga89": 2.47, "Ga105": 2.47, "Ga93": 2.471}, "bond_angles_degrees": [101.6, 101.8, 102.0, 115.8, 115.9, 116.1], "iao_charge": 0.11, "iao_charge_in_the_clean_stack": -0.08}, {"atom": "Ga109", "bonds_angstrom": {"H193": 1.883, "As114": 2.405, "As102": 2.405, "As117": 2.406}, "bond_angles_degrees": [96.0, 97.6, 98.0, 118.2, 118.4, 118.8], "iao_charge": 0.21, "iao_charge_in_the_clean_stack": 0.09}], "new_bonds_angstrom": {"As97–H193": 1.53, "Ga109–H193": 1.88}, "broken_bonds_angstrom": {"As97–Ga109": 3.41}, "largest_move_of_a_host_atom_angstrom": {"within 5 Å": 0.57, "beyond": 0.08}, "included_correction_for_periodic_images_eV": 0.04, "near_atoms_angstrom": {"H193": [-0.02, 0.01, 0.01], "As97": [-0.9, 0.9, -0.86], "Ga109": [1.06, -1.06, 1.12], "Ga89": [-2.18, -0.78, -2.14], "Ga93": [0.78, 2.19, -2.14], "Ga105": [-2.17, 2.17, 0.83], "As102": [2.2, -2.2, -0.66], "As114": [-0.71, -2.22, 2.27], "As117": [2.22, 0.72, 2.27], "As82": [-0.68, -2.15, -3.48], "As85": [2.15, 0.68, -3.48], "As104": [-3.52, -2.16, -0.63], "As101": [2.16, 3.52, -0.63], "Ga94": [0.71, -3.58, -2.06], "Ga91": [3.59, -0.71, -2.06], "As119": [-3.51, 0.67, 2.22], "As113": [-0.67, 3.51, 2.22]}}, "change of HSE06's formation energy in a cell of twice the area, eV": 0.02, "higher_forms_without_the_electronic_search": {"r²SCAN": [{"eV_higher": 0.04, "net_spin_moment_mu_B": 0, "new_bonds_angstrom": {"Ga93–H193": 1.84, "As97–H193": 1.54}, "broken_bonds_angstrom": {"Ga93–As97": 3.38}}, {"eV_higher": 0.49, "net_spin_moment_mu_B": 0, "new_bonds_angstrom": {"As97–H193": 1.51}, "broken_bonds_angstrom": {"As97–Ga105": 3.08}}]}}, {"charge": "0", "formation_energy_eV": {"HSE06": 2.04, "HISS": 2.06, "r²SCAN": 1.93}, "in_HSE06": {"net_spin_moment_mu_B": 1, "atoms": [{"atom": "H193", "bonds_angstrom": {"Ga109": 1.674, "As97": 1.701}, "bond_angles_degrees": [177.0], "iao_charge": -0.07}, {"atom": "As97", "bonds_angstrom": {"H193": 1.701, "Ga105": 2.416, "Ga89": 2.426, "Ga93": 2.427}, "bond_angles_degrees": [98.2, 98.2, 99.9, 117.7, 117.7, 117.8], "iao_charge": -0.02, "iao_charge_in_the_clean_stack": -0.08}, {"atom": "Ga109", "bonds_angstrom": {"H193": 1.674, "As102": 2.42, "As114": 2.43, "As117": 2.432}, "bond_angles_degrees": [101.1, 103.6, 103.8, 115.1, 115.2, 115.4], "iao_charge": 0.06, "iao_charge_in_the_clean_stack": 0.09}], "new_bonds_angstrom": {"As97–H193": 1.7, "Ga109–H193": 1.67}, "broken_bonds_angstrom": {"As97–Ga109": 3.37}, "largest_move_of_a_host_atom_angstrom": {"within 5 Å": 0.55, "beyond": 0.1}, "hirshfeld_spins": {"As97": 0.33, "Ga109": 0.19, "H193": 0.05}, "hyperfine_couplings_MHz": [{"atom": "Ga109", "isotope": "Ga-69", "isotropic": 1076.8, "principal_values": [1011.9, 1012.3, 1206.1]}, {"atom": "As97", "isotope": "As-75", "isotropic": 316.0, "principal_values": [192.0, 192.8, 563.2]}, {"atom": "As102", "isotope": "As-75", "isotropic": 74.4, "principal_values": [66.4, 69.4, 87.3]}, {"atom": "As114", "isotope": "As-75", "isotropic": 30.1, "principal_values": [21.7, 23.3, 45.4]}], "localised_orbitals": [{"eV": 0.93, "spin": "up", "filling": 1.0, "share_on_the_near_atoms": 0.7, "largest_shares": {"As97": 0.26, "H193": 0.15, "Ga109": 0.12}}], "included_correction_for_periodic_images_eV": 0.0, "near_atoms_angstrom": {"H193": [0.0, 0.0, 0.0], "Ga109": [0.95, -0.94, 1.0], "As97": [-1.0, 1.0, -0.95], "Ga89": [-2.19, -0.74, -2.14], "Ga93": [0.74, 2.2, -2.14], "Ga105": [-2.18, 2.18, 0.8], "As102": [2.22, -2.22, -0.62], "As114": [-0.66, -2.23, 2.28], "As117": [2.23, 0.68, 2.29], "As82": [-0.68, -2.14, -3.46], "As85": [2.14, 0.69, -3.46], "As104": [-3.51, -2.15, -0.63], "As101": [2.16, 3.51, -0.63], "Ga94": [0.73, -3.57, -2.03], "Ga91": [3.57, -0.73, -2.04], "As119": [-3.5, 0.67, 2.21], "As113": [-0.66, 3.5, 2.21]}}, "change of HSE06's formation energy in a cell of twice the area, eV": 0.07, "higher_forms_without_the_electronic_search": {"HSE06": [{"eV_higher": 0.09, "net_spin_moment_mu_B": 1, "new_bonds_angstrom": {"As102–H193": 1.62}}], "r²SCAN": [{"eV_higher": 0.12, "net_spin_moment_mu_B": 1, "new_bonds_angstrom": {"Ga93–H193": 1.65, "As97–H193": 1.74}, "broken_bonds_angstrom": {"Ga93–As97": 3.39}}, {"eV_higher": 0.21, "net_spin_moment_mu_B": 1, "new_bonds_angstrom": {"As97–H193": 1.51}, "broken_bonds_angstrom": {"As97–Ga109": 3.79}}]}}, {"charge": "−1", "formation_energy_eV": {"HSE06": 2.41, "HISS": 2.7, "r²SCAN": 2.17}, "in_HSE06": {"net_spin_moment_mu_B": 0, "atoms": [{"atom": "H193", "bonds_angstrom": {"Ga109": 1.667}, "iao_charge": -0.19}, {"atom": "Ga109", "bonds_angstrom": {"H193": 1.667, "As97": 2.436, "As102": 2.436, "As117": 2.439}, "bond_angles_degrees": [86.8, 86.8, 88.0, 119.7, 119.7, 119.9], "iao_charge": 0.08, "iao_charge_in_the_clean_stack": 0.09}, {"atom": "As114", "bonds_angstrom": {"Al121": 2.436, "Ga126": 2.437, "Ga106": 2.443}, "bond_angles_degrees": [103.6, 103.7, 104.2], "iao_charge": -0.22, "iao_charge_in_the_clean_stack": -0.14}], "new_bonds_angstrom": {"Ga109–H193": 1.67}, "broken_bonds_angstrom": {"Ga109–As114": 2.9}, "largest_move_of_a_host_atom_angstrom": {"within 5 Å": 0.68, "beyond": 0.12}, "included_correction_for_periodic_images_eV": 0.03, "near_atoms_angstrom": {"Ga109": [1.13, -0.34, 0.4], "As97": [-0.79, 0.72, -0.66], "H193": [2.08, 0.61, -0.58], "As114": [-0.54, -2.01, 2.09], "Ga93": [0.73, 2.07, -2.02], "Ga89": [-2.14, -0.75, -2.05], "Ga105": [-2.14, 2.1, 0.81], "As102": [2.2, -2.26, -0.66], "As117": [2.19, 0.72, 2.32], "As85": [2.14, 0.67, -3.46], "As82": [-0.68, -2.16, -3.45], "Ga106": [-2.03, -3.5, 0.86], "Ga91": [3.55, -0.75, -2.02], "As101": [2.15, 3.52, -0.61], "As104": [-3.51, -2.18, -0.61], "Al121": [-2.04, -0.79, 3.57], "As113": [-0.68, 3.51, 2.21], "Ga94": [0.72, -3.61, -2.05], "As119": [-3.52, 0.67, 2.24], "Ga126": [0.68, -3.51, 3.57]}}, "change of HSE06's formation energy in a cell of twice the area, eV": 0.03, "higher_forms_without_the_electronic_search": {"r²SCAN": [{"eV_higher": 0.03, "net_spin_moment_mu_B": 0, "new_bonds_angstrom": {"Ga91–H193": 1.65}, "broken_bonds_angstrom": {"As84–Ga91": 2.96}}, {"eV_higher": 0.79, "net_spin_moment_mu_B": 0, "new_bonds_angstrom": {"As102–H193": 1.7}}, {"eV_higher": 0.99, "net_spin_moment_mu_B": 0, "new_bonds_angstrom": {"Ga93–H193": 1.54}, "broken_bonds_angstrom": {"Ga93–As97": 3.79}}, {"eV_higher": 1.02, "net_spin_moment_mu_B": 0, "new_bonds_angstrom": {"Ga109–H193": 1.54}, "broken_bonds_angstrom": {"As97–Ga109": 3.75}}, {"eV_higher": 1.08, "net_spin_moment_mu_B": 0, "new_bonds_angstrom": {"As97–H193": 1.5, "Ga109–Al123": 2.69}, "broken_bonds_angstrom": {"As97–Ga109": 4.13}}]}}], "agreement_of_the_functionals": {"formation_energies_of_one_sign": "3 of 3"}, "run_times": ["r²SCAN relaxation in our DFT code (192 atoms): 116 s on 16 vCPUs (AMD EPYC).", "search of the defect's forms with the learned potential PET-MAD, 2 runs (193 atoms): 129 to 250 s each on 16 vCPUs (AMD EPYC, Intel Xeon).", "r²SCAN single point with a search for lower states in our DFT code (192 atoms): 127 s on 32 vCPUs (AMD EPYC).", "r²SCAN rough single points on the proposed forms in our DFT code, 8 runs (193 atoms): 220 to 346 s each on 16 vCPUs (AMD EPYC 9755).", "r²SCAN relaxation in our DFT code, 33 runs (193 atoms): 12 to 38 s each on one H100.", "relaxations with a learned potential, and not DFT, 6 runs (193 atoms): 5 to 14 s each on one shared H100.", "r²SCAN single point with a search for lower states in our DFT code, 3 runs (193 atoms): 15 to 22 s each on one H100.", "HSE06 relaxation in our DFT code (192 atoms): 215 s on 32 vCPUs (AMD EPYC).", "HSE06 single point with a search for lower states in our DFT code, 6 runs (192 to 193 atoms): 54 to 77 s each on one H100.", "HSE06 relaxation in our DFT code, 7 runs (193 to 385 atoms): 19 to 124 s each on one H100.", "HISS single point with a search for lower states in our DFT code, 4 runs (192 to 193 atoms): 68 to 85 s each on one H100.", "TASK single point with a search for lower states in our DFT code, 3 runs (193 atoms): 16 to 22 s each on one H100.", "TASK single point with a search for lower states in our DFT code (192 atoms): 129 s on 32 vCPUs (AMD EPYC).", "HSE06 relaxation in our DFT code (384 atoms): 46 s on one H200."]}